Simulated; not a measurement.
{"film": "amorphous In–Ga–Zn oxide (In:Ga:Zn = 1:3:2)", "defect": "an oxygen vacancy", "method": "Plane-wave PAW DFT in VASP 6.6.1, with the potentials In_d, Ga_d_GW, Zn, O and H, at 450 eV, in a periodic amorphous cell of about 72 metal atoms, made self-consistent at the one k-point (¼, ¼, ¼). Each run begins with a rough one in PBEsol, which in a charged cell gives a BRMIX warning, as it starts from neutral atoms. Every run is a single point at a structure that r²SCAN relaxed in our DFT code, in a cell that a learned potential had quenched. A defect's structure is a minimum from a search about one site. It needn't be the lowest there, nor its charge the stable one. The cell has one defect for about 100 O, and a uniform background cancels any charge. Its O are matched to the perfect film's by the least movement, which also names any vacant site, and a distance from the defect is from the nearest of that site and its H. r²SCAN and LAK are meta-GGAs, and HSE06 is a screened hybrid. A quadrupole coupling, as NMR sees it, is C_Q = eQV_zz/h, where V_zz is the largest principal value in size of the electric field gradient at the nucleus, with the atoms at rest and no spin. η is that tensor's asymmetry, from 0 to 1, and near 1 the sign of C_Q means little. Q is 2.85783 for ²H, −25.58 for ¹⁷O, 772 for ¹¹⁵In, 107 for ⁷¹Ga and 122 for ⁶⁷Zn, in mb (Pyykkö, Mol. Phys. 116, 1328, 2018), the last good to 8%. The cores are frozen, so their polarisation is left out. The atoms described are any H, any hydroxyl's O, the nearest metal to any H on metal and, where electrons are trapped, the nearby metal or pair of metals whose spheres gain most s electrons in r²SCAN. Beside an H, those must also match the metals that hold the electrons in our DFT code. If that leaves no O or no metal, the most changed one is added, which is that within 4 Å whose 1s level the defect moves most, up or down. In, Ga and Zn count as bonded to O within 2.65, 2.35 and 2.5 Å, and to H within 2.45, 2.2 and 2.25, and H to O within 1.3.", "film's_making": "The film is modelled by 8 cubic, periodic and stoichiometric cells of 168 atoms, with no surface and no hydrogen of their own. A learned potential cooled each from a melt, at 10 K/ps from 1,900 to 700 K, at no pressure. r²SCAN relaxed the cells to zero pressure, though a cube keeps a shear stress of about 1 GPa, and aged them: it put a vacancy (neutral, and +2) or a proton at each O, or a hydride beside each metal atom, relaxed, undid that and relaxed again, and kept any form that was over 0.04 eV lower with no O–O or metal–metal bond. A wider search can still find lower ones. A sputtered or ALD film isn't made so, and its structure may differ.", "known_errors": "Against PySCF's r²SCAN with all electrons in 11 small molecules, the gradients at In, Ga and Zn were on average 10 to 12% too small with the usual potentials, and 2 to 4% with semicore ones, which free the next s and p shells. With either they were about 4% too small at O, and 3% too large at H. In four cells of amorphous InGaZnO₄, semicore potentials raised In's by 10%, Ga's by 9% and Zn's by 4%. No value here is corrected for that. In five defects' cells with the usual potentials, a cutoff of 600 eV or four k-points moved an element's in r²SCAN by under 1% on average. No larger cell was tried, and no second code has repeated a film.", "lab_check": "Against seven measured couplings of Zn, Ga and O in crystalline oxides and hydroxides, r²SCAN's median miss was 20%, which misses our bar of 15%, LAK's 20% and HSE06's 18%. r²SCAN's were 20 to 26% too small at three Ga, 43% at the one Zn, and up to 17% too large at three O. With semicore potentials, which we tried afterwards, its median miss was 18%. We found none at In or H, or in a film.", "series": "Quadrupole couplings: oxygen vacancies in amorphous In–Ga–Zn oxide (In:Ga:Zn = 1:3:2)", "cell": {"name": "cell 3, site 72", "atoms_with_no_defect": "In12 Ga36 Zn24 O96", "side_Å": 12.78, "film's_density_g/cm³": 5.48}, "charge": "0", "metals_about_the_vacant_site_in_the_perfect_film": "In3Ga", "atoms_within_4_Å_of_the_defect_or_described_below,_by_their_numbers_in_this_cell,_xyz_in_Å": "the vacant site: 0.00 0.00 0.00; Ga 15: -0.82 -1.48 -0.26; In 8: -1.84 0.87 -0.86; In 3: -0.17 1.09 2.20; O 74: -0.04 1.92 -1.72; O 156: 2.33 -0.94 -0.60; In 2: 1.63 0.44 -1.96; O 143: -1.70 1.86 1.00; O 154: -1.01 -2.04 1.53; Zn 55: 2.56 -1.04 1.32; O 93: 1.58 -0.04 2.69; O 105: -0.20 -2.97 -1.15; O 98: 1.10 2.69 1.38; O 84: 0.41 -0.78 -3.19; O 80: -2.74 -1.86 -0.43; Zn 58: 1.14 3.26 -0.47; Zn 52: 0.43 -2.71 2.61; O 90: 2.62 2.38 -1.40; O 109: -2.47 0.28 -2.89; O 131: 1.89 -3.15 1.42", "nuclei": [{"nucleus": "¹⁷O of atom 131", "is": "the most changed O within 4 Å", "neighbours_(and_how_many_O_each_metal_has)": "Ga at 1.91 Å (5 O), Zn at 1.94 Å (4 O), Zn at 2.07 Å (4 O), Zn at 2.22 Å (4 O)", "from_the_defect_Å": 3.93, "in_the_perfect_film": "Ga at 1.85 Å (5 O), Zn at 1.92 Å (4 O), Zn at 1.94 Å (4 O)", "moved_from_there_Å": 0.31, "in_the_perfect_film_in_r²SCAN": {"C_Q_MHz": 5.03, "η": 0.38}, "C_Q_MHz": {"r²SCAN": 4.08, "LAK": 3.92, "HSE06": 4.18}, "η": {"r²SCAN": 0.37, "LAK": 0.35, "HSE06": 0.4}}, {"nucleus": "⁷¹Ga of atom 15", "is": "a metal with a share of the trapped electrons", "neighbours": "O at 1.85, 1.89 and 1.97 Å; nearest metal In at 2.64 Å", "from_the_defect_Å": 1.71, "in_the_perfect_film": "O at 1.81, 1.84, 1.85 and 1.87 Å; nearest metal Zn at 2.94 Å", "moved_from_there_Å": 0.34, "s_electrons_gained_in_r²SCAN": 0.1, "in_the_perfect_film_in_r²SCAN": {"C_Q_MHz": -19.4, "η": 0.45}, "C_Q_MHz": {"r²SCAN": -23.6, "LAK": -25.3, "HSE06": -24.8}, "η": {"r²SCAN": 1.0, "LAK": 0.95, "HSE06": 0.99}}, {"nucleus": "¹¹⁵In of atom 8", "is": "a metal with a share of the trapped electrons", "neighbours": "O at 2.12, 2.15, 2.20 and 2.25 Å; nearest metal Ga at 2.64 Å", "from_the_defect_Å": 2.21, "in_the_perfect_film": "O at 2.10, 2.17, 2.18, 2.23, 2.30 and 2.34 Å; nearest metal Ga at 3.06 Å", "moved_from_there_Å": 0.13, "s_electrons_gained_in_r²SCAN": 0.09, "in_the_perfect_film_in_r²SCAN": {"C_Q_MHz": 261, "η": 0.62}, "C_Q_MHz": {"r²SCAN": 232, "LAK": 227, "HSE06": 245}, "η": {"r²SCAN": 0.1, "LAK": 0.1, "HSE06": 0.1}}], "other_atoms_within_4_Å": {"columns": "the atom (and its neighbours), its distance from the defect in Å, C_Q in MHz in the perfect film in r²SCAN, the same here in r²SCAN, LAK and HSE06, and η here in r²SCAN", "rows": ["In 3 (5 O, was 6 O) 2.46 112 186 184 196 0.84", "O 74 (In2GaZn) 2.58 3.14 3.51 3.43 3.61 0.72", "O 156 (InGaZn) 2.59 5.25 5.61 5.20 5.83 0.13", "In 2 (5 O, was 6 O) 2.59 -84 -73 -71 -76 0.97", "O 143 (In2Zn) 2.71 4.90 5.38 4.94 5.62 0.58", "O 154 (Ga2Zn) 2.74 4.96 3.99 3.72 4.18 0.53", "Zn 55 (4 O, was 3 O) 3.06 45.3 21.0 21.3 21.4 0.79", "O 93 (InGaZn, was InGa2Zn) 3.12 -2.53 5.62 5.36 5.78 0.40", "O 105 (GaZn2) 3.20 3.42 3.29 3.07 3.42 0.46", "O 98 (InGa2Zn) 3.22 -2.32 -1.83 -1.77 -1.85 0.44", "O 84 (InGaZn) 3.31 5.63 5.71 5.33 5.91 0.46", "O 80 (Ga3, was InGa2) 3.34 -2.76 -3.20 -3.09 -3.35 0.79", "Zn 58 (4 O) 3.48 28.2 27.6 28.1 28.3 0.61", "Zn 52 (4 O) 3.79 -14.1 18.1 18.4 18.6 0.23", "O 90 (InGa2Zn) 3.81 -2.70 2.99 2.71 3.17 0.68", "O 109 (In2Ga) 3.81 4.68 4.58 4.26 4.80 0.28"]}, "run_times": ["r²SCAN ground state, with core levels and field gradients, in VASP, 2 runs (167 to 168 atoms): 621 to 757 s each on 16 vCPUs (AMD EPYC, Intel Xeon).", "LAK ground state, with core levels and field gradients, in VASP (167 atoms): 990 s on 16 vCPUs (AMD EPYC).", "HSE06 ground state, with core levels and field gradients, in VASP (167 atoms): 3,773 s on 16 vCPUs (AMD EPYC)."]}